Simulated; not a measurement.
{"formula": "MgRhAuZn", "space_group": "Pmmm", "property": "Mössbauer parameters", "of": {"nucleus": "197Au"}, "method": {"name": "r²SCAN", "program": "dft", "known_error": "Those of linear gold(I) were 11 to 38% too small, and those of square-planar gold(III) up to 1.9 mm/s off, most of all where the measured one is near zero."}, "notes": ["Spin–orbit coupling is left out, which can move the gradients at and beside Au. In our tests it moved some heavy elements' by next to nothing, and Bi's in Bi₂Se₃ by over half.", "The line was fitted to shifts from −1.47 to +2.45 mm/s, so one outside that range may be further off."], "values": {"sites": {"Au": {"isomer_shift_mm_per_s": null, "quadrupole_splitting_mm_per_s": 3.23, "Vzz_1e21_V_per_m2": 30.4, "asymmetry": 0.1, "Vzz_axis": "along a"}}}, "structure": {"cell": {"a": 3.521, "b": 4.105, "c": 4.142}, "sites": [["Mg", "1a", 0, 0, 0], ["Rh", "1d", 0.5, 0, 0.5], ["Au", "1f", 0.5, 0.5, 0], ["Zn", "1g", 0, 0.5, 0.5]], "relaxed_in": "r²SCAN", "starting_structure": "a calculated one from the Alexandria database"}, "ground_state": {"method": "r²SCAN", "program": "dft", "energy_above_hull_meV_per_atom": 12, "magnetic_order": "none"}, "notes_on_the_results": {"notes": ["The parameters are for atoms at rest. Velocities are for the γ ray of 77.3 keV. The splitting has the sign of eQVzz, for the ground level's tabulated quadrupole moment Q of +547 mb (Stone, IAEA, INDC(NDS)-0833, 2021).", "At Au the isomer shift comes out as +3.62 mm/s.", "By Löwdin's projections in the DFT code, Au's d orbitals hold 9.77 electrons, and dxy + dx²−y² − (dxz + dyz)/2 − dz² is −0.03, with z along the axis of Vzz. These counts move charge from anions to cations, so they compare only between sites with like neighbours, and to about 0.03 electron. A positive imbalance makes Vzz more positive, but uneven p orbitals, which aren't counted, often outweigh it.", "The isomer shift is against a source in Pt, from the density at the nucleus by a straight line that is fitted to the measured shifts of 12 sites. It misses those by nearly a fifth of their range, so the shift isn't given as a value."]}, "run_times": {"this_property": ["r²SCAN single point with electric field gradients (4 atoms, 16,560 k-points): 2.4 min on 4 vCPUs (Intel Xeon).", "r²SCAN single point with electric field gradients on a coarser k-mesh as a check (4 atoms, 6,272 k-points): 85 s on 4 vCPUs (Intel Xeon).", "r²SCAN single point (4 atoms, 3,456 k-points): 37 s on 4 vCPUs (AMD EPYC).", "Together these used 18 vCPU-minutes."]}}